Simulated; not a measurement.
{"series": "Loss of OH from Bi(OH)Z2 as a radical, in the gas", "what_changes": "the ligand Z, which stays", "about": "These values are gathered from the members' own records, and the series may have further members that aren't given here. A pair of members is compared in the methods that have both. The methods disagree on it if two put it in opposite orders, each by more than any stated margin, and it's otherwise too close to tell if one is within that margin. Signs are counted likewise. A percentage is null where the mean size is within the margin. Agreement between methods doesn't show that they're right.", "quantities": [{"quantity": "the reaction's enthalpy at 298 K, in kJ/mol", "methods_and_checks": ["Single points, in Gaussian bases, on PBE0-D3(BJ) structures, with shared vibrational and spin–orbit terms. CCSD(T) is in a triple-zeta basis, with MP2's correction to quadruple zeta. A member may never have been made. The check that follows covers only the members that are marked as within it. On 36 measured main-group bond enthalpies (nearly all to H, halogens or alkyls, and none of them to Ga or In), ωB97M-V is off by a mean of 10 kJ/mol (3.1%), and passes the marks that were set beforehand."], "members": [{"member": "BiH2(OH) (Z = H)", "ωB97M-V": 276.8, "PBE0-D3(BJ)": 272.1, "r²SCAN-D4": 273.5, "ωB97M(2)": 283.6, "CCSD(T)": 278.0}, {"member": "BiMe2(OH) (Z = Me)", "ωB97M-V": 302.7, "PBE0-D3(BJ)": 296.1, "r²SCAN-D4": 299.7, "ωB97M(2)": 310.6, "CCSD(T)": 304.8}, {"member": "BiCl2(OH) (Z = Cl)", "ωB97M-V": 300.1, "PBE0-D3(BJ)": 295.5, "r²SCAN-D4": 300.9, "ωB97M(2)": 309.7, "CCSD(T)": 303.4}, {"member": "Bi(OH)3 (Z = OH, hydroxo)", "ωB97M-V": 328.4, "PBE0-D3(BJ)": 322.4, "r²SCAN-D4": 327.0, "ωB97M(2)": 336.3, "CCSD(T)": 331.5}], "agreement": {"margin": 4.0, "all methods": {"on_each_member's_sign": {"agree": 4, "disagree": 0}, "on_each_pair's_order": {"agree": 5, "disagree": 0, "too_close_to_tell": 1}}, "PBE0-D3(BJ) against ωB97M-V": {"on_each_member's_sign": {"agree": 4, "disagree": 0}, "on_each_pair's_order": {"agree": 5, "disagree": 0, "too_close_to_tell": 1}, "mean_difference": -5.47, "mean_absolute_difference_as_percent_of_the_mean_size": 1.8, "mean_absolute_difference_in_changes_between_members_as_percent_of_their_mean_size": 4.6}, "r²SCAN-D4 against ωB97M-V": {"on_each_member's_sign": {"agree": 4, "disagree": 0}, "on_each_pair's_order": {"agree": 5, "disagree": 0, "too_close_to_tell": 1}, "mean_difference": -1.73, "mean_absolute_difference_as_percent_of_the_mean_size": 0.7, "mean_absolute_difference_in_changes_between_members_as_percent_of_their_mean_size": 8.8}, "ωB97M(2) against ωB97M-V": {"on_each_member's_sign": {"agree": 4, "disagree": 0}, "on_each_pair's_order": {"agree": 5, "disagree": 0, "too_close_to_tell": 1}, "mean_difference": 8.05, "mean_absolute_difference_as_percent_of_the_mean_size": 2.7, "mean_absolute_difference_in_changes_between_members_as_percent_of_their_mean_size": 5.3}, "CCSD(T) against ωB97M-V": {"on_each_member's_sign": {"agree": 4, "disagree": 0}, "on_each_pair's_order": {"agree": 5, "disagree": 0, "too_close_to_tell": 1}, "mean_difference": 2.42, "mean_absolute_difference_as_percent_of_the_mean_size": 0.8, "mean_absolute_difference_in_changes_between_members_as_percent_of_their_mean_size": 4.6}}}, {"quantity": "the length of the bond that breaks, in Å", "methods_and_checks": ["Relaxed in PBE0-D3(BJ), in the DFT code. On 33 measured gas-phase bond lengths, PBE0-D3(BJ) is off by a mean of 0.009 Å (0.5%), and passes the marks that were set beforehand."], "members": [{"member": "BiH2(OH) (Z = H)", "PBE0-D3(BJ)": 2.073}, {"member": "BiMe2(OH) (Z = Me)", "PBE0-D3(BJ)": 2.086}, {"member": "BiCl2(OH) (Z = Cl)", "PBE0-D3(BJ)": 2.033}, {"member": "Bi(OH)3 (Z = OH, hydroxo)", "PBE0-D3(BJ)": 2.054}]}]}